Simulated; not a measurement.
{"formula": "InBi", "space_group": "P4/nmm", "property": "core-level binding energy in X-ray photoemission", "of": {"line": "Bi 4f7/2"}, "method": {"name": "HSE06 without the valence electrons' spin–orbit coupling, with a core electron lifted to the Fermi level on one atom in a supercell of 32 atoms, and the valence electrons relaxed (ΔSCF)", "program": "dft", "known_error": "In our tests without moments, this calculation in HSE06 put 15 measured lines of elements past Ti too low by 0.4 to 2.8 eV, so only differences between one element's crystals should be set against measurements."}, "notes": ["The energies are the calculation's own, with no measured line to set their scale. In the supercell, the DFT code's search for a lower state of the electrons was off. Satellites, vibrations and surfaces are left out.", "The remaining notes are on the crystal's structure and ground state.", "A real form can lie above another if it is made at high pressure or temperature. DFT can also misrank two forms, as r²SCAN puts rutile above anatase, and hcp Co above bcc."], "caution": "The crystal's structure or ground state is in some doubt; see the notes after the results.", "values": {"binding_energy_from_the_fermi_level_eV": 155.2, "counted_from": "the Fermi level"}, "structure": {"origin_choice": 2, "cell": {"a": 4.863, "c": 5.157}, "sites": [["In", "2a", 0.75, 0.25, 0], ["Bi", "2c", 0.25, 0.25, 0.3667]], "relaxed_in": "r²SCAN+rVV10", "starting_structure": "a measured one from the Crystallography Open Database"}, "ground_state": {"method": "r²SCAN+rVV10", "program": "dft", "energy_above_hull_meV_per_atom": 12, "magnetic_order": "none"}, "notes_on_the_results": {"notes": ["The same calculation in plain r²SCAN gives 156.49 eV. Part of that difference is the core's own, and alike in all of the element's crystals.", "The energies include +0.11 eV, by which a finer search of the k-points moves their zero in the ground state's own functional.", "The remaining notes are on the crystal's structure and ground state.", "Its cell's c ends 8% longer than in the measured structure from which it began, which is beyond the usual error.", "The crystal lies 12 meV per atom above another structure of this formula, one from the Materials Project in space group F-43m.", "Spin–orbit coupling takes the ground state's density of states at the Fermi level from 0.23 to 0.16 per eV per atom."]}, "run_times": {"this_property": ["HSE06 single point (4 atoms, 216 k-points): 27 s on 16 vCPUs (AMD EPYC).", "HSE06 ΔSCF core-level binding energy from a ground state and a spin-polarised core-hole run (32 atoms, 3×3×3 k-mesh): 21 min on 32 vCPUs (AMD EPYC).", "r²SCAN+rVV10 single point (4 atoms, 216 k-points): 3 s on 4 vCPUs (AMD EPYC).", "r²SCAN single point (4 atoms, 216 k-points): 2 s on 4 vCPUs (AMD EPYC).", "r²SCAN ΔSCF core-level binding energy from a ground state and a spin-polarised core-hole run (32 atoms, 3×3×3 k-mesh): 46 s on 16 vCPUs (AMD EPYC).", "Together these used 11 vCPU-hours."]}}